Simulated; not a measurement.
{"title": "As in place of N, by its depth in GaN(11-20)", "sort": "surface segregation", "process": "epitaxy on GaN from the vapour, or its doping, pretreatment or contamination", "equation": "As (deep) + N (shallow) → As (shallow) + N (deep)", "surface": "GaN(11-20): the unreconstructed a-plane. It is clean.", "series": [{"series": "surface segregation, as the dopant changes (its sublattice: anion sites; crystal: GaN; face: (11-20); cover: none)", "what_changes": "the dopant", "here": "As"}, {"series": "surface segregation, as the face changes (dopant: As; its sublattice: anion sites; crystal: GaN; cover: none)", "what_changes": "the face", "here": "(11-20)"}, {"series": "surface segregation, as the crystal changes (dopant: As; its sublattice: anion sites; face: (11-20); cover: none)", "what_changes": "the crystal", "here": "GaN"}], "method": {"slab": "The slab has 8 atomic layers, and was built at the bulk's r²SCAN+rVV10 lattice constants. Its lowest layer is held, as is the underside's ending of H. The top's reconstruction and cover were chosen, and weren't tested against others. The dopant was relaxed from the lattice's sites. No other form, such as an interstitial, was searched for. For this record DFT relaxed all but the 32 held atoms of the slab's 144 (Ga₆₄AsN₆₃H₁₆), in a periodic cell of 11.01 by 10.35 Å at 90° (1.14 nm²) that is 25 Å high.", "dft": "Plane-wave PAW DFT in our DFT code, with a cutoff of 510 eV (around which the plane waves fade out), a 2×2 mesh of k-points shifted from Γ by 0.5 and 0.5 of a step, Gaussian smearing of 0.02 eV and a dipole correction. Structures were converged on r²SCAN+rVV10's own forces, to 0.03 eV/Å unless a doubt says otherwise, by our optimiser, in which a learned potential only chooses the next point. Each energy is then a single point with a search for lower electronic states, magnetic ones included. The values in HSE06-D3(BJ), rev-vdW-DF2, RPBE and ωB97M-V are such single points on r²SCAN+rVV10's structures, and not those methods' own minima or saddles. RPBE has no dispersion term, so can put a state that dispersion binds, as it does a large adsorbed molecule, far too high.", "search": "Each slab was relaxed by DFT from the built lattice, with no search for rebuilt forms, so a lower form may exist."}, "known_errors": ["This sort of step missed our check against measurements. Against 6 measured segregation enthalpies on Si(001) and Ge(001), r²SCAN+rVV10 was off by 0.29 eV on average (53% of their mean size), and too low in 4. On the same structures the error was 0.30 eV (53%) in HSE06-D3(BJ), 0.26 eV (47%) in rev-vdW-DF2, 0.28 eV (51%) in RPBE. Of 9 differences over 0.3 eV between those cases, r²SCAN+rVV10 had the right sign in 8, and was off by 0.39 eV (72%) on average. The references are all one laboratory's, from growth that may not have reached equilibrium, and no compound was checked.", "On our structures, mostly of non-metals, VASP's single points repeated 133 of r²SCAN+rVV10's barriers to 0.008 eV on average (1% of their mean size), and 159 reaction energies to 0.012 eV (1%). A finer k-mesh moved such values by under 0.01 eV on average (under 1%), and by 0.17 eV at most.", "Segregation energies can depend more on the k-mesh than that average, where the dopant gives a carrier. A dopant can also give its carrier to the surface's own states, and its energy then needn't have levelled off by the deep reference's layer.", "Energies are electronic ones, extrapolated to no smearing, with no zero-point, thermal or entropy terms and no spin–orbit coupling. They hold for this slab and coverage, and the slab's size wasn't varied for this case."], "values": [{"quantity": "segregation energy to the top atomic layer", "definition": "The neutral slab's energy with the As atom there, less that with it in the fifth atomic layer, so it's negative where the shallower site is favoured. There is one As atom to 114 Å² of the face, so neither state is the dilute bulk's.", "eV": {"r²SCAN+rVV10": -3.5, "HSE06-D3(BJ)": -3.33, "rev-vdW-DF2": -3.5, "RPBE": -3.57, "ωB97M-V": -3.53}, "agreement": "The slab's 4 methods with dispersion agree on the sign, and span 0.20 eV, or 6% of r²SCAN+rVV10's value. RPBE, without dispersion, has the same sign as r²SCAN+rVV10."}, {"quantity": "segregation energy to the second atomic layer", "definition": "As for the value before, at this site.", "eV": {"r²SCAN+rVV10": -0.6, "HSE06-D3(BJ)": -0.52, "rev-vdW-DF2": -0.6, "RPBE": -0.6, "ωB97M-V": -0.53}, "agreement": "The slab's 4 methods with dispersion agree on the sign, and span 0.08 eV, or 13% of r²SCAN+rVV10's value. RPBE, without dispersion, has the same sign as r²SCAN+rVV10."}, {"quantity": "segregation energy to the third atomic layer", "definition": "As for the value before, at this site.", "eV": {"r²SCAN+rVV10": -0.31, "HSE06-D3(BJ)": -0.31, "rev-vdW-DF2": -0.3, "RPBE": -0.33, "ωB97M-V": -0.31}, "agreement": "The slab's 4 methods with dispersion agree on the sign, and span 0.01 eV, or 3% of r²SCAN+rVV10's value. RPBE, without dispersion, has the same sign as r²SCAN+rVV10."}, {"quantity": "segregation energy to the fourth atomic layer", "definition": "As for the value before, at this site.", "eV": {"r²SCAN+rVV10": -0.08, "HSE06-D3(BJ)": -0.07, "rev-vdW-DF2": -0.08, "RPBE": -0.07, "ωB97M-V": -0.07}, "agreement": "The slab's 4 methods with dispersion agree on the sign, and span 0.01 eV. RPBE, without dispersion, has the same sign as r²SCAN+rVV10."}], "states": {"about": "All of these are r²SCAN+rVV10's, unless a key names another method. An atom's number is its place in the cell, and a bonded neighbour is any atom within about 1.3 times the sum of the covalent radii, which at a saddle can be a mere contact. A slab's gap and edges are those of the whole thin slab at its k-points, surface states and underside included, so they aren't the material's own. Those points omit Γ, so they can overstate even the slab's gap, and serve only to compare states. The dipole is the whole cell's, and is positive where its positive end is on top.", "each": [{"state": "As in the top atomic layer", "formula": "Ga₆₄AsN₆₃H₁₆", "forms_relaxed_by_dft": 1, "bonded_neighbours_Å": {"As7": "Ga5 2.34, Ga10 2.38, Ga25 2.51"}, "bader_charges_e": {"As7": -0.69}, "gap_eV": {"r²SCAN+rVV10": 2.97, "HSE06-D3(BJ)": 3.72}, "band_edges_from_the_vacuum_eV": {"r²SCAN+rVV10": {"highest_filled": -6.16, "lowest_empty": -3.2}, "HSE06-D3(BJ)": {"highest_filled": -6.51, "lowest_empty": -2.79}}, "dipole_e_Å": -0.01, "positions_Å": "Ga5 4.71 2.56 18.35; As7 4.26 4.66 19.27; Ga10 6.34 5.33 18.34; Ga25 3.63 5.21 16.90"}, {"state": "As in the second atomic layer", "formula": "Ga₆₄AsN₆₃H₁₆", "forms_relaxed_by_dft": 1, "bonded_neighbours_Å": {"As24": "Ga26 2.27, Ga22 2.28, Ga10 2.29, Ga42 2.34"}, "bader_charges_e": {"As24": -0.96}, "gap_eV": {"r²SCAN+rVV10": 2.65, "HSE06-D3(BJ)": 3.39}, "band_edges_from_the_vacuum_eV": {"r²SCAN+rVV10": {"highest_filled": -5.75, "lowest_empty": -3.1}, "HSE06-D3(BJ)": {"highest_filled": -6.07, "lowest_empty": -2.68}}, "dipole_e_Å": 0.07, "positions_Å": "Ga10 5.92 5.51 18.69; Ga22 7.35 2.28 16.94; As24 7.32 4.55 17.16; Ga26 9.46 5.28 16.94; Ga42 6.35 5.27 15.15"}, {"state": "As in the third atomic layer", "formula": "Ga₆₄AsN₆₃H₁₆", "forms_relaxed_by_dft": 1, "bonded_neighbours_Å": {"As39": "Ga57 2.26, Ga42 2.27, Ga37 2.28, Ga25 2.31"}, "bader_charges_e": {"As39": -1.05}, "gap_eV": {"r²SCAN+rVV10": 2.58, "HSE06-D3(BJ)": 3.31}, "band_edges_from_the_vacuum_eV": {"r²SCAN+rVV10": {"highest_filled": -5.77, "lowest_empty": -3.19}, "HSE06-D3(BJ)": {"highest_filled": -6.08, "lowest_empty": -2.77}}, "dipole_e_Å": 0.0, "positions_Å": "Ga25 3.51 5.30 17.30; Ga37 4.60 2.29 15.26; As39 4.52 4.57 15.36; Ga42 6.67 5.29 15.24; Ga57 3.55 5.29 13.45"}, {"state": "As in the fourth atomic layer", "formula": "Ga₆₄AsN₆₃H₁₆", "forms_relaxed_by_dft": 1, "bonded_neighbours_Å": {"As56": "Ga42 2.25, Ga58 2.26, Ga74 2.26, Ga54 2.26"}, "bader_charges_e": {"As56": -1.01}, "gap_eV": {"r²SCAN+rVV10": 2.76, "HSE06-D3(BJ)": 3.49}, "band_edges_from_the_vacuum_eV": {"r²SCAN+rVV10": {"highest_filled": -5.88, "lowest_empty": -3.12}, "HSE06-D3(BJ)": {"highest_filled": -6.18, "lowest_empty": -2.69}}, "dipole_e_Å": 0.04, "positions_Å": "Ga42 6.28 5.30 15.54; Ga54 7.34 2.27 13.69; As56 7.33 4.53 13.70; Ga58 9.46 5.29 13.69; Ga74 6.29 5.30 11.85"}, {"state": "As in the fifth atomic layer", "formula": "Ga₆₄AsN₆₃H₁₆", "forms_relaxed_by_dft": 1, "bonded_neighbours_Å": {"As71": "Ga89 2.25, Ga57 2.25, Ga74 2.25, Ga69 2.26"}, "bader_charges_e": {"As71": -1.02}, "gap_eV": {"r²SCAN+rVV10": 2.73, "HSE06-D3(BJ)": 3.46}, "band_edges_from_the_vacuum_eV": {"r²SCAN+rVV10": {"highest_filled": -5.89, "lowest_empty": -3.17}, "HSE06-D3(BJ)": {"highest_filled": -6.2, "lowest_empty": -2.74}}, "dipole_e_Å": 0.03, "positions_Å": "Ga57 3.53 5.30 13.97; Ga69 4.60 2.27 12.09; As71 4.58 4.53 12.13; Ga74 6.70 5.29 12.09; Ga89 3.53 5.30 10.29"}]}, "run_times": ["r²SCAN+rVV10 relaxation in our DFT code, with the learned potential PET-MAD choosing the steps, 5 runs (144 atoms): 126 to 440 s each on 16 vCPUs (AMD EPYC, Intel Xeon).", "r²SCAN+rVV10 single point in our DFT code, with a search for lower electronic states, 5 runs (144 atoms): 161 to 365 s each on 16 vCPUs (AMD EPYC, Intel Xeon, Intel Xeon 6975P-C).", "rev-vdW-DF2 single point in our DFT code, with a search for lower electronic states, 5 runs (144 atoms): 217 to 366 s each on 16 vCPUs (Intel Xeon).", "RPBE single point in our DFT code, with a search for lower electronic states, 5 runs (144 atoms): 105 to 526 s each on 16 vCPUs (AMD EPYC, Intel Xeon).", "HSE06-D3(BJ) single point in our DFT code, with a search for lower electronic states, 5 runs (144 atoms): 1,360 to 2,456 s each on 16 vCPUs (AMD EPYC 9755, Intel Xeon).", "a run of our DFT code that needed more memory, 5 runs (144 atoms): 2,061 to 2,644 s each on 16 vCPUs (AMD EPYC 9755, Intel Xeon).", "ωB97M-V single point in our DFT code, with a search for lower electronic states, 5 runs (144 atoms): 67 to 80 s each on one H100."]}